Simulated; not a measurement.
{"formula": "La2MgAu4Sn3", "space_group": "P-4m2", "property": "plasma frequency and Fermi velocity", "method": {"name": "r²SCAN", "program": "The DFT code and BoltzTraP2 26.3.1", "known_error": "In our tests on 28 metals, its plasma frequencies missed the measured ones by 13% in the median and were mostly too high, most of all in the magnets Fe and FeSn, at 1.7 and 2.6 times the measured."}, "notes": ["BoltzTraP2 interpolated the bands from 544 irreducible k-points. The sums over the Fermi surface are at 300 K, without spin–orbit coupling. The plasma frequency is Drude's, unscreened. All electrons are taken to have one mean free path λ, which isn't calculated. Correlations that make electrons heavier are left out."], "structure": {"cell": {"a": 4.585, "c": 11.362}, "sites": [["La", "2g", 0, 0.5, 0.2649], ["Mg", "1a", 0, 0, 0], ["Au", "1c", 0.5, 0.5, 0.5], ["Au", "1d", 0, 0, 0.5], ["Au", "2g", 0, 0.5, 0.8681], ["Sn", "1b", 0.5, 0.5, 0], ["Sn", "2g", 0, 0.5, 0.6353]], "relaxed_in": "r²SCAN", "starting_structure": "a calculated one from the Alexandria database"}, "values": {"plasma_frequency_eV": 4.12, "rms_fermi_velocity_1e5_m_per_s": 6.63, "resistivity_times_mean_free_path_1e-16_ohm_m2": 20.6, "lowest_plasma_frequency_eV": 3.87, "highest_plasma_frequency_eV": 4.24, "resistivity_times_mean_free_path_along_best_axis_1e-16_ohm_m2": 18.2, "resistivity_times_mean_free_path_along_worst_axis_1e-16_ohm_m2": 27.6}, "ground_state": {"method": "r²SCAN", "program": "dft", "energy_above_hull_meV_per_atom": 15, "magnetic_order": "none"}, "notes_on_the_results": {"notes": ["The plasma frequency is 4.24 eV in the ab plane and 3.87 along c, with a root mean square of 4.12. On their own k-mesh, these sums have 0.35 states per eV and atom at the Fermi level.", "The resistivity times λ is 18.2 × 10⁻¹⁶ Ω m² in the ab plane and 27.6 along c, with a harmonic mean of 20.6."]}, "run_times": {"this_property": ["r²SCAN single point with band energies (10 atoms, 196 k-points, bands at 40 k-points): 29 s on 4 vCPUs (AMD EPYC).", "r²SCAN single point with band energies, 6 runs (10 atoms, 196 k-points): from 17 s (bands at 92 k-points) to 46 s (bands at 320 k-points) on 16 vCPUs (AMD EPYC), summing to 3.1 min.", "BoltzTraP2, band interpolation and Boltzmann transport, 4 runs (10 atoms, 5 bands): from 7 s (40 irreducible k-points) to 9 s (544 irreducible k-points) on 4 vCPUs (AMD EPYC), summing to 30 s.", "Together these used 54 vCPU-minutes."]}}